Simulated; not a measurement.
{"formula": "CuGeAsS", "space_group": "R3m", "property": "point defect", "of": {"defect": "S on As's site"}, "method": {"name": "HSE06 supercell at one k-point, with the atoms held where r²SCAN left them after a search in PBEsol, and corrected for its size", "program": "VASP 6.6.1, with our DFT code for the band gap and the permittivities, and pydefect 0.10.1 for the correction", "known_error": "This sort of defect wasn't checked systematically, but donors' levels deeper than 0.1 eV were 0.3 eV from measured ones on average, and anion vacancies' 0.5 eV; those tests had no host whose gap r²SCAN closes."}, "notes": ["Charges from +1 to −1 were calculated, in a supercell of 48 atoms whose images lie 10.2 Å apart. There, at one mean-value k-point, away from Γ, VASP relaxed ten defect structures with PBEsol, and then, with r²SCAN, the best at each charge that the defect held. A relaxation stops, often at its first step in the second functional, once it is predicted to gain under 4 meV more in the first or 8 meV in the second, and that gain is counted. One that runs out of steps may have up to 50 meV left. The size correction (after Kumagai and Oba) uses a static permittivity of 11.7 to 11.8 by axis, from our DFT code's perturbation theory with r²SCAN. That functional gives this crystal next to no gap, so the permittivity is a rough one, from a coarse k-mesh that avoids the points of high symmetry, and with the response to a field in HSE06.", "Only the nearest neighbours are listed, so longer bonds may be left out.", "The remaining notes are on the crystal's structure and ground state.", "r²SCAN puts Cu's and Ag's filled d levels too high, so such a compound's gap is typically 0.6 to 1.1 eV too narrow, and can close."], "caution": "Some of these results are doubtful; see the notes after them.", "structure": {"cell": {"a": 3.843, "c": 18.811}, "sites": [["Cu", "3a", 0, 0, 0], ["Ge", "3a", 0, 0, 0.4823], ["As", "3a", 0, 0, 0.8728], ["S", "3a", 0, 0, 0.3642]], "relaxed_in": "r²SCAN", "starting_structure": "a calculated one from the Alexandria database"}, "values": {"host_band_gap_eV": 0.39, "stable_charges": [1, 0], "further_charges_may_be_stable": true, "transition_levels": [{"charges": "+1/0", "above_valence_band_eV": null, "below_conduction_band_eV": null}]}, "ground_state": {"method": "r²SCAN", "program": "our DFT code", "energy_above_hull_meV_per_atom": 0, "magnetic_order": "none"}, "notes_on_the_results": {"notes": ["VASP then ran HSE06 on three of the defect's structures and on the perfect cell, with the atoms held. Those are the states that were stable in r²SCAN or might become so, and the hybrid hasn't tested any other charge. The valence-band top is the perfect cell's highest level, moved by r²SCAN's step from its k-point to the true top, and the gap of 0.4 eV is HSE06's by our DFT code.", "As the Fermi level rises through the gap, the defect's charge goes from +1 to 0. (+1/0) isn't settled: at a charge of 0, not every starting structure settled in the search for a distortion that traps its electron. It isn't known whether the defect can turn negative.", "Counting from the valence-band top, the study from r²SCAN's energies, in the same gap, has (+1/0) not settled.", "At a charge of +1, it has 1 Cu at 2.41 Å and 3 Ge at 2.45 Å, where As had 1 Cu at 2.39 Å and 3 Ge at 2.47 Å.", "These further numbers aren't settled. By HSE06's own states, at +1, 0 and −1, (+1/0) lies 0.16 eV inside the conduction band.", "In r²SCAN the crystal's bands meet or nearly do, so its step to the valence-band top is rough."]}, "run_times": {"this_property": ["Our DFT code, r²SCAN single point, 2 runs (4 atoms): 3 s (108 k-points) and 12 s (2,916 k-points) on 4 vCPUs (AMD EPYC).", "Our DFT code, HSE06 single point with band energies, 3 runs (4 atoms, 196 k-points): from 29 s to 47 s (both of those: bands at 3 k-points) on 16 vCPUs (AMD EPYC), summing to 1.9 min.", "Our DFT code, HSE06 single point (4 atoms, 196 k-points): 29 s on 16 vCPUs (AMD EPYC).", "Our DFT code, r²SCAN single point with band energies (4 atoms, 256 k-points, bands at 4 k-points): 7 s on 4 vCPUs (AMD EPYC).", "Our DFT code, r²SCAN DFPT permittivity and Born charges with their ground state, stopped by an error (4 atoms, 108 k-points): 6 s on 16 vCPUs (AMD EPYC).", "Our DFT code, HSE06 DFPT permittivity and Born charges with their ground state (4 atoms, 108 k-points): 8.4 min on 16 vCPUs (AMD EPYC).", "Our DFT code, r²SCAN DFPT Γ-point phonons with their ground state (4 atoms, 108 k-points): 3.8 min on 4 vCPUs (AMD EPYC).", "pydefect, finite-size charge corrections, 11 runs: 1 to 3 s each on 4 vCPUs (AMD EPYC), summing to 20 s.", "Its runs, timed or not, include those on the perfect crystal, and the semilocal search for the defect's structures."]}}